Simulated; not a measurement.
{"formula": "C3H12NNaO8P2", "space_group": "P-1", "property": "electric field gradients and quadrupole couplings", "method": {"name": "r²SCAN+rVV10", "program": "dft", "known_error": "In our tests on 74 crystals, 83 quadrupole couplings of various elements lay typically 10% from the measured ones, and within 25% four times in five, though small ones can be far off."}, "notes": ["The gradients are for atoms at rest. Vzz is the tensor's principal value of largest size. A coupling is the size of eQVzz/h, for the isotope's tabulated quadrupole moment Q (Stone, IAEA, INDC(NDS)-0833, 2021). A site's number counts its element's sites in the structure's order.", "Our tests had no ²H, and no ¹⁴N in a molecule. Where water or a CH₃, NH₃ or NH₄ group turns, a measured coupling is an average, and can be far smaller.", "The remaining notes are on the crystal's structure and ground state.", "The gap in r²SCAN+rVV10 is typically 20 to 30% too narrow, by our tests."], "caution": "Some of these results are doubtful; see the notes after them.", "values": {"sites": {"Na": {"Vzz_1e21_V_per_m2": 0.74, "asymmetry": 0.74, "Vzz_axis": "at 80° to its shortest bond (to O)", "isotope": "23Na", "quadrupole_coupling_size_MHz": 1.87, "highest_NQR_line_MHz": 1.02}, "C1": {"Vzz_1e21_V_per_m2": 3.78, "asymmetry": 0.23}, "C2": {"Vzz_1e21_V_per_m2": -1.0, "asymmetry": 0.93}, "C3": {"Vzz_1e21_V_per_m2": 3.34, "asymmetry": 0.15}, "P1": {"Vzz_1e21_V_per_m2": 3.92, "asymmetry": 0.47}, "P2": {"Vzz_1e21_V_per_m2": 4.45, "asymmetry": 0.38}, "O1": {"Vzz_1e21_V_per_m2": 7.53, "asymmetry": 0.08, "isotope": "17O", "quadrupole_coupling_size_MHz": 4.66, "highest_NQR_line_MHz": 1.4}, "O2": {"Vzz_1e21_V_per_m2": 7.27, "asymmetry": 0.22, "isotope": "17O", "quadrupole_coupling_size_MHz": 4.5, "highest_NQR_line_MHz": 1.34}, "O3": {"Vzz_1e21_V_per_m2": 10.2, "asymmetry": 0.75, "isotope": "17O", "quadrupole_coupling_size_MHz": 6.34, "highest_NQR_line_MHz": 1.75}, "O4": {"Vzz_1e21_V_per_m2": 7.6, "asymmetry": 0.37, "isotope": "17O", "quadrupole_coupling_size_MHz": 4.7, "highest_NQR_line_MHz": 1.38}, "O5": {"Vzz_1e21_V_per_m2": -11.1, "asymmetry": 0.89, "isotope": "17O", "quadrupole_coupling_size_MHz": 6.89, "highest_NQR_line_MHz": 1.85}, "O6": {"Vzz_1e21_V_per_m2": 10.5, "asymmetry": 0.83, "isotope": "17O", "quadrupole_coupling_size_MHz": 6.52, "highest_NQR_line_MHz": 1.77}, "O7": {"Vzz_1e21_V_per_m2": 7.65, "asymmetry": 0.14, "isotope": "17O", "quadrupole_coupling_size_MHz": 4.74, "highest_NQR_line_MHz": 1.42}, "O8": {"Vzz_1e21_V_per_m2": 16.7, "asymmetry": 0.89, "isotope": "17O", "quadrupole_coupling_size_MHz": 10.4, "highest_NQR_line_MHz": 2.79}, "N": {"Vzz_1e21_V_per_m2": 2.26, "asymmetry": 0.57, "isotope": "14N", "quadrupole_coupling_size_MHz": 1.12, "highest_NQR_line_MHz": 0.995}, "H1": {"Vzz_1e21_V_per_m2": 2.73, "asymmetry": 0.06, "isotope": "2H", "quadrupole_coupling_size_MHz": 0.189, "highest_NQR_line_MHz": 0.144}, "H2": {"Vzz_1e21_V_per_m2": 2.68, "asymmetry": 0.06, "isotope": "2H", "quadrupole_coupling_size_MHz": 0.185, "highest_NQR_line_MHz": 0.142}, "H3": {"Vzz_1e21_V_per_m2": 2.79, "asymmetry": 0.05, "isotope": "2H", "quadrupole_coupling_size_MHz": 0.193, "highest_NQR_line_MHz": 0.147}, "H4": {"Vzz_1e21_V_per_m2": 2.88, "asymmetry": 0.05, "isotope": "2H", "quadrupole_coupling_size_MHz": 0.199, "highest_NQR_line_MHz": 0.152}, "H5": {"Vzz_1e21_V_per_m2": 2.25, "asymmetry": 0.03, "isotope": "2H", "quadrupole_coupling_size_MHz": 0.155, "highest_NQR_line_MHz": 0.118}, "H6": {"Vzz_1e21_V_per_m2": 2.64, "asymmetry": 0.06, "isotope": "2H", "quadrupole_coupling_size_MHz": 0.182, "highest_NQR_line_MHz": 0.14}, "H7": {"Vzz_1e21_V_per_m2": 2.84, "asymmetry": 0.11, "isotope": "2H", "quadrupole_coupling_size_MHz": 0.196, "highest_NQR_line_MHz": 0.152}, "H8": {"Vzz_1e21_V_per_m2": 2.68, "asymmetry": 0.05, "isotope": "2H", "quadrupole_coupling_size_MHz": 0.186, "highest_NQR_line_MHz": 0.142}, "H9": {"Vzz_1e21_V_per_m2": 3.36, "asymmetry": 0.1, "isotope": "2H", "quadrupole_coupling_size_MHz": 0.232, "highest_NQR_line_MHz": 0.18}, "H10": {"Vzz_1e21_V_per_m2": 1.56, "asymmetry": 0.17, "isotope": "2H", "quadrupole_coupling_size_MHz": 0.108, "highest_NQR_line_MHz": 0.085}, "H11": {"Vzz_1e21_V_per_m2": 2.06, "asymmetry": 0.14, "isotope": "2H", "quadrupole_coupling_size_MHz": 0.143, "highest_NQR_line_MHz": 0.112}, "H12": {"Vzz_1e21_V_per_m2": 2.81, "asymmetry": 0.19, "isotope": "2H", "quadrupole_coupling_size_MHz": 0.194, "highest_NQR_line_MHz": 0.155}}}, "structure": {"cell": {"a": 5.827, "b": 9.062, "c": 9.229, "alpha": 85.86, "beta": 77.03, "gamma": 87.71}, "sites": [["Na", "2i", 0.2012, 0.3996, 0.3808], ["C", "2i", 0.1155, 0.0143, 0.8091], ["C", "2i", 0.1696, 0.9446, 0.6597], ["C", "2i", 0.3363, 0.8088, 0.6459], ["P", "2i", 0.2363, 0.6614, 0.7929], ["P", "2i", 0.3518, 0.744, 0.457], ["O", "2i", 0.0177, 0.3701, 0.1955], ["O", "2i", 0.1587, 0.6387, 0.4594], ["O", "2i", 0.261, 0.7279, 0.942], ["O", "2i", 0.3567, 0.8772, 0.3472], ["O", "2i", 0.3603, 0.2997, 0.9727], ["O", "2i", 0.3962, 0.3389, 0.5783], ["O", "2i", 0.4133, 0.5331, 0.7595], ["O", "2i", 0.4305, 0.1597, 0.3411], ["N", "2i", 0.0133, 0.1656, 0.7876], ["H", "2i", -0.0154, 0.9519, 0.8908], ["H", "2i", 0.0045, 0.9144, 0.6333], ["H", "2i", 0.0432, 0.785, 0.113], ["H", "2i", 0.1352, 0.2316, 0.7167], ["H", "2i", 0.1321, 0.8414, 0.2604], ["H", "2i", 0.2483, 0.0284, 0.5735], ["H", "2i", 0.2291, 0.3285, 0.0559], ["H", "2i", 0.2725, 0.0255, 0.8525], ["H", "2i", 0.3809, 0.3856, 0.9002], ["H", "2i", 0.4251, 0.7161, 0.9705], ["H", "2i", 0.3958, 0.4235, 0.6462], ["H", "2i", 0.4124, 0.0509, 0.3424]], "relaxed_in": "r²SCAN+rVV10", "starting_structure": "a measured one from the Crystallography Open Database"}, "ground_state": {"method": "r²SCAN+rVV10", "program": "dft", "energy_above_hull_meV_per_atom": 109, "magnetic_order": "none"}, "notes_on_the_results": {"notes": ["Where the asymmetry is near 1, Vzz's sign and axis say little."]}, "run_times": {"this_property": ["r²SCAN+rVV10 single point with electric field gradients (54 atoms, 84 k-points): 28 s on 16 vCPUs (AMD EPYC)."]}}